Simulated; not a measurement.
{"formula": "NaCdSb", "space_group": "Pnma", "property": "spin–orbit splittings at the band edges", "method": {"name": "r²SCAN with spin–orbit coupling", "program": "dft", "known_error": "In our tests on 11 semiconductors with no atom heavier than tellurium, r²SCAN's split-off energies were typically 5% under the measured ones (in Carrier and Wei, arXiv:cond-mat/0403409), while its gaps are usually too narrow, and its spin splittings have had only one test against measurement (Sakano et al., arXiv:1205.3005)."}, "notes": ["The bands, and so the gap, were made self-consistent with spin–orbit coupling, with no atom moved.", "The crystal has an inversion, which with time reversal keeps every level twofold, so no band's spins are split.", "The remaining notes are on the crystal's structure and ground state.", "A real form can lie above another if it is made at high pressure or temperature. DFT can also misrank two forms, as r²SCAN puts rutile above anatase, and hcp Co above bcc.", "The ground state's two gaps alone don't show whether spin–orbit coupling has inverted the bands.", "With spin–orbit coupling a gap in r²SCAN+rVV10 is usually too narrow, unless the bands are inverted, so it needn't be nearer the real one than the gap without."], "caution": "Some of these results are doubtful; see the notes after them.", "values": {"r²SCAN_gap_without_the_coupling_eV": 0.41, "r²SCAN_gap_with_the_coupling_eV": 0.23, "valence_top_at": "Γ", "conduction_bottom_at": "Γ", "valence_spin_splitting_meV": 0, "valence_spin_splitting_coefficient_α_eV_Å": 0, "conduction_spin_splitting_meV": 0, "conduction_spin_splitting_coefficient_α_eV_Å": 0}, "structure": {"cell": {"a": 7.922, "b": 4.71, "c": 8.49}, "sites": [["Na", "4c", 0.0148, 0.25, 0.1806], ["Cd", "4c", 0.1495, 0.25, 0.5761], ["Sb", "4c", 0.2747, 0.25, 0.8943]], "relaxed_in": "r²SCAN+rVV10", "starting_structure": "a calculated one from the Materials Project"}, "ground_state": {"method": "r²SCAN+rVV10", "program": "dft", "energy_above_hull_meV_per_atom": 10, "magnetic_order": "none"}, "notes_on_the_results": {"notes": ["In so narrow a gap the coupling may have inverted the bands, which this calculation doesn't check.", "Without the coupling, the valence edge at Γ has three levels within 155 meV. With it, the second pair of levels there lies 86 meV lower than the first, and the third 687 meV lower. The closest fit to one threefold level has a split-off energy of 634 meV. That doesn't count as a value, since the coupling may have carried them past the other edge.", "Without the coupling, the conduction edge isn't a threefold level that lies clear of the other bands, so it gets no split-off energy.", "The remaining notes are on the crystal's structure and ground state.", "The crystal lies 10 meV per atom above another structure of this formula, one from our own calculations in space group P6_3mc.", "In r²SCAN+rVV10, a gap as narrow as this crystal's is often half the real one, or less."]}, "run_times": {"this_property": ["r²SCAN single point, 2 runs (12 atoms): 10 s (45 k-points) and 18 s (128 k-points) on 4 vCPUs (AMD EPYC).", "r²SCAN single point with band energies (12 atoms, 72 k-points, bands at 102 k-points): 11 s on 16 vCPUs (AMD EPYC).", "r²SCAN single point with band energies (12 atoms, 72 k-points, bands at 4 k-points): 14 s on 4 vCPUs (AMD EPYC).", "r²SCAN+SOC single point with band energies (12 atoms, 54 k-points, with a search for the band edges over many further k-points): 16 s on 16 vCPUs (AMD EPYC).", "Together these used 10 vCPU-minutes."]}}